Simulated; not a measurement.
{"step": "NiCpN* → Ni(Cp)* + N*", "abbreviations": {"Cp": "cyclopentadienyl, C5H5"}, "face": "NiAl(100)", "about": "Part of a network of reactions for the thermal atomic layer deposition of NiAl on itself. The slab was cut from the crystal at rev-vdW-DF2's lattice (a = 2.881 Å), and is 8.6 Å thick, with its lowest 57% of atoms held and Al outermost. In rev-vdW-DF2 its surface energy is 26% above that of the lowest face that was tried, (110), at chemical potentials midway between those of the film's equilibria with its two neighbouring solids. In rev-vdW-DF2's tests of this slab with Cl, CO and an adatom, a finer k-mesh than the energies' moved an energy of adsorption by up to 0.02 eV (1.4%), a wider cell (where the site was the same) by 0.007 eV (0.4%), and more held layers by 0.03 eV (1.9%), where the percentages are of those energies' mean size.", "method": "Plane-wave PAW DFT in our DFT code. rev-vdW-DF2 made the structures and vibrations, from starts that learned potentials proposed, and r²SCAN+rVV10, optB88-vdW and RPBE are single points on those structures. optB88-vdW is close kin to rev-vdW-DF2, so their agreement shows little, and RPBE has no dispersion, so it binds large fragments too weakly. A star marks what is adsorbed. Each fragment is alone in its cell on a clean face, where a film that grows is crowded and rough. Energies are electronic, with no zero-point energy unless they say so. The slab is Al48Ni36, with its lowest 48 atoms held, in a cell of 1.00 nm² by 25 Å, with a dipole correction. Its k-mesh is 2×2 shifted for structures and 3×3 shifted for energies, which are extrapolated from a Gaussian smearing of 0.2 eV. Each energy had a search for lower electronic states. rev-vdW-DF2's also tested for a magnet, and the other methods have spin only where it found one. Wavenumbers are with the slab held still, so by the reduced mass the stretch of a bond to one of its atoms is too low, by up to about half where that atom is much the lighter. Reactants and products are each at their lowest found, and apart, from runs that aren't among those timed here. Atoms count as bonded within 1.22 times the sum of their covalent radii plus 0.1 Å, and hollows of different stacking aren't told apart.", "search": "The learned potential PET-MAD began 18 scans and 40 guesses with the bonds half made, and refined the lowest, which it also tried at 24 other places. Another learned potential climbed from 32 copies of the lowest tops. DFT tried 2 of the lowest paths, and a lower one may exist. Moves between sites and conformers are taken to be faster than the step. One calculator jumped between all these structures, which is the likely cause of any warning on its trajectory's energy.", "known_errors": ["Against 15 barriers of small molecules on Ru, Rh, Ir and NiAl, derived from measurements (three are those of functionals that match molecular beams, one of them RPBE), the mean absolute error was 0.41 eV (46% of the mean size) in rev-vdW-DF2, 0.50 (55%) in r²SCAN+rVV10, 0.35 (39%) in optB88-vdW and 0.16 (18%) in RPBE. On average rev-vdW-DF2 put the 7 from the gas 0.56 eV (77%) too low, the 5 splittings on the surface 0.29 eV (31%) too low and the 3 recombinations 0.28 eV (22%) too high. In rev-vdW-DF2, 29 differences between them of over 0.2 eV (0.87 on average) were 58% off, and 86% had the right sign. So rev-vdW-DF2 missed our pass mark (0.2 eV and 25%, with differences under 50% off and 85% right in sign). RPBE met it. Trends between faces are barely tested. No measured case had a halogen, a precursor or a large ligand, or was on Mo or a silicide.", "In all 26 whole reactions that were checked against tabulated enthalpies (of metal halides, carbonyls and RuO₄), all four methods put the way from the gaseous precursor to the film too far uphill, by a mean 1.6 to 1.9 eV a molecule (47% to 57% of the mean size). Their spread doesn't show this error, and how it's shared among the steps is unknown.", "A random 162 steps were searched again on PET-MAD alone, about three times as hard and from another seed. In rev-vdW-DF2 its top was over 0.1 eV lower (about 14% of a typical barrier) in 24, and that much higher in 11. Only 10 of the lower ones were converged saddles that lead to the products, and those were at most 0.5 eV lower.", "As a test of the program alone, VASP made r²SCAN+rVV10 single points on the same structures for 1099 steps of smaller fragments without spin. Its barriers differed from our DFT code's by a mean 0.004 eV (0.6% of their mean size), and by at most 0.03."], "outcome": "The top is a saddle that was converged on DFT's forces, with a negative curvature along its mode. DFT relaxations from its two sides gave the structures before and after it. Those could stop at 0.05 eV/Å, so either may be a shelf and no true minimum.", "top_above_the_reactants_eV": {"rev-vdW-DF2": 0.45, "r²SCAN+rVV10": 0.48, "optB88-vdW": 0.46, "RPBE": 0.44, "range": "0.04 eV, 9% of their mean size (0.03 eV without RPBE)"}, "reaction_energy_eV": {"rev-vdW-DF2": -1.24, "r²SCAN+rVV10": -1.53, "optB88-vdW": -1.13, "RPBE": -1.53, "range": "0.40 eV, 29% of their mean size (0.40 eV without RPBE)", "signs": "agree"}, "rates": {"about": "By transition-state theory, at kT/h over the highest in free energy of the top and the two sides, with no tunnelling, diffusion or count of equivalent paths. Where two fragments meet, a constant is per site, and is to be multiplied by both coverages. The adsorbate's atoms vibrate harmonically on a rigid slab, with imaginary modes and those under 50 cm⁻¹ raised to that, which understates the entropy of what is loosely bound.", "°C": [200, 300, 400], "forward": {"rev-vdW-DF2_zero_point_change_to_the_top_eV": -0.03, "rev-vdW-DF2_prefactor_over_the_top_at_300_°C_per_s": "4.4e+12", "log10_rate_constant_per_s": {"rev-vdW-DF2": [8.2, 9.0, 9.6], "r²SCAN+rVV10": [7.8, 8.7, 9.3], "optB88-vdW": [8.0, 8.9, 9.5], "RPBE": [8.3, 9.1, 9.6], "range": [0.5, 0.4, 0.3], "range_without_RPBE": [0.4, 0.3, 0.3]}}, "backward": {"rev-vdW-DF2_zero_point_change_to_the_top_eV": -0.11, "rev-vdW-DF2_prefactor_over_the_top_at_300_°C_per_s": "1.4e+11", "log10_rate_constant_per_s": {"rev-vdW-DF2": [-5.6, -2.7, -0.6], "r²SCAN+rVV10": [-9.1, -5.6, -3.1], "optB88-vdW": [-4.7, -1.9, 0.0], "RPBE": [-8.7, -5.3, -2.8], "range": [4.4, 3.7, 3.1], "range_without_RPBE": [4.4, 3.7, 3.1]}}}, "in_rev-vdW-DF2": {"apart": {"NiCpN*": "Ni to 3 Al; C to 1 Al (×3); N to 3 Al", "Ni(Cp)*": "Ni to 4 Al and 1 Ni", "N*": "N to 4 Al and 1 Ni"}, "along_the_path": {"before": {"eV_against_the_top_on_the_structures_mesh": -0.46, "parting_Ni1–N12_Å": 1.85, "bonded": "Ni to 3 Al; C to 1 Al (×3); N to 3 Al"}, "top": {"eV_against_the_top_on_the_structures_mesh": 0.0, "parting_Ni1–N12_Å": 2.13, "bonded": "Ni to 2 Al; C to 1 Al (×3); N to 4 Al and 1 Ni"}, "after": {"eV_against_the_top_on_the_structures_mesh": -1.04, "parting_Ni1–N12_Å": 3.25, "bonded": "Ni to 4 Al and 1 Ni; C to 1 Al (×4); N to 4 Al and 1 Ni"}}, "at_the_top": {"bonds_to_the_slab_Å": {"Ni1–Al(s)": [2.21, 2.38], "C6–Al(s)": [2.08], "C8–Al(s)": [2.03], "C10–Al(s)": [2.05], "N12–Al(s)": [1.97, 1.99, 2.12, 2.27], "N12–Ni(s)": [2.21]}, "own_bonds_Å": {"Ni1–C2": 2.0, "Ni1–C4": 2.21, "C2–C4": 1.41, "C4–C6": 1.51, "C6–C8": 1.57, "C2–C10": 1.5, "C8–C10": 1.56, "Ni1–N12": 2.13}, "bader_charge_e": -4.38, "bader_charges_e": {"Ni1": -0.35, "C2": -0.15, "C4": -0.13, "C6": -0.57, "C8": -0.6, "C10": -0.57, "N12": -2.05}, "work_function_eV": {"clean": 4.22, "with_it": 3.96}, "d_band_centre_of_the_bonded_atoms_when_clean_eV": -1.98, "largest_move_of_a_slab_atom_Å": 0.27, "wavenumbers_cm-1": "48i 129 166 185 213 235 274 301 356 386 402 415 544 549 658 682 719 791 825 867 902 935 952 981 1015 1036 1133 1191 1197 1261 1375 2872 2907 2955 2984 3061", "structure_Å": "Ni1 0.00 0.00 1.56; C2 1.62 0.34 2.69; H3 1.05 0.87 3.47; C4 1.66 -1.06 2.57; H5 1.04 -1.74 3.16; C6 2.97 -1.53 1.99; H7 3.41 -2.28 2.67; C8 3.85 -0.23 1.92; H9 4.55 -0.21 2.78; C10 2.83 0.94 2.02; H11 3.23 1.82 2.54; N12 -1.30 -1.36 0.56; Al(s) -1.66 0.65 -0.01; Al(s) 0.79 -0.98 -0.25; Al(s) 3.12 -2.45 0.13; Al(s) 4.77 -0.08 0.12; Al(s) 2.32 1.46 0.11; Ni(s) -1.24 -1.26 -1.64; Al(s) -3.15 -1.70 -0.03; Al(s) -0.81 -3.19 -0.04"}}, "run_times": ["a search for a fragment's poses with the learned potential PET-MAD (96 atoms): 1,071 s on 16 vCPUs (Intel Xeon).", "a search for a step's saddles with the learned potential PET-MAD (96 atoms): 804 s on 16 vCPUs (Intel Xeon).", "rev-vdW-DF2 search for a saddle and its ends in our DFT code, with the learned potential PET-MAD choosing the steps (96 atoms): 542 s on 16 vCPUs (AMD EPYC).", "rev-vdW-DF2 relaxation of a slab in our DFT code (84 atoms): 53 s on 16 vCPUs (Intel Xeon).", "rev-vdW-DF2 single point on a slab in our DFT code, with a search for lower electronic states, 3 runs (84 to 96 atoms): 25 to 516 s each on 16 vCPUs (AMD EPYC, Intel Xeon).", "r²SCAN+rVV10 single point on a slab in our DFT code, with a search for lower electronic states, 2 runs (84 to 96 atoms): 159 to 214 s each on 16 vCPUs (AMD EPYC, Intel Xeon).", "optB88-vdW single point on a slab in our DFT code, with a search for lower electronic states, 2 runs (84 to 96 atoms): 37 to 65 s each on 16 vCPUs (AMD EPYC, Intel Xeon).", "RPBE single point on a slab in our DFT code, with a search for lower electronic states, 2 runs (84 to 96 atoms): 36 to 58 s each on 16 vCPUs (AMD EPYC, Intel Xeon).", "searches for saddles and their ends with a learned potential, and not DFT (96 atoms): 19 s on one shared H100.", "rev-vdW-DF2 force constants of an adsorbate by finite differences in our DFT code, 2 runs (96 atoms): 388 to 448 s each on 16 vCPUs (AMD EPYC)."]}